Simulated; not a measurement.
{"formula": "CsAgBr2", "space_group": "Cmcm", "property": "surface energy and band edges", "of": {"face": "(0 2 1)", "termination": "Br, with Ag at 1.34 Å beneath it as cut"}, "method": {"name": "r²SCAN+rVV10 on a slab, with HSE06 for the band edges that are marked so", "program": "dft", "known_error": "In our tests on ten faces, ionisation energies were on average 0.4 eV off in HSE06 and 0.8 in r²SCAN, and up to 1.1 and 1.7 too low (MgO), and seven faces' affinities 0.3 and 0.4 eV off on average, and up to 0.9 and 1.2; the surface energy is untested."}, "notes": ["The band edges are the crystal's own, and leave out the face's states in the gap.", "The cut isn't flat, but goes round some atoms.", "The cut breaks 15.2 Cs–Br (3.72 to 3.78 Å) and 3.8 Ag–Br (2.96 Å) bonds per nm², for the two new faces together.", "The slab is bare and stoichiometric. A learned potential (PET-OMat) chose its cut and starting positions, from which r²SCAN+rVV10 relaxed it, with its middle held. A reconstruction may have been missed.", "The remaining notes are on the crystal's structure and ground state.", "r²SCAN+rVV10 puts Cu's and Ag's filled d levels too high, so such a compound's gap is typically 1 to 2 eV too narrow, and can close."], "structure": {"cell": {"a": 4.55, "b": 19.897, "c": 5.836}, "sites": [["Cs", "4c", 0, 0.0842, 0.25], ["Ag", "4c", 0, 0.2999, 0.25], ["Br", "4c", 0, 0.4324, 0.25], ["Br", "4c", 0, 0.7239, 0.25]], "relaxed_in": "r²SCAN+rVV10", "starting_structure": "a measured one from the Crystallography Open Database", "slab": {"atoms": 32, "thickness_A": 20.1, "surface_cell": {"a": 4.55, "b": 11.76, "gamma": 101.2}}}, "values": {"surface_energy_J_per_m2": 0.38, "ionisation_energy_eV": 6.72, "electron_affinity_eV": 4.19, "ionisation_energy_hse06_eV": 7.28, "electron_affinity_hse06_eV": 3.97, "gap_at_face_eV": 2.34, "filled_surface_states_above_valence_top_eV": 0.18, "tensile_surface_stress_averaged_over_directions_N_per_m": -0.1, "outer_atoms_move_out_from_slab_middle_A": {"Br": -0.29}}, "ground_state": {"method": "r²SCAN+rVV10", "program": "dft", "energy_above_hull_meV_per_atom": 0, "magnetic_order": "none"}, "notes_on_the_results": {"notes": ["Another cut of this face gives 0.33 J/m²."]}, "run_times": {"this_property": ["The learned potential PET-OMat, first guess at the structure, which DFT may not use (8 atoms): 8 s on 4 vCPUs (AMD EPYC).", "The learned potential PET-OMat, screening and relaxations of candidate slabs, 3 runs (at most 128 atoms): from 22 s (1 face) to 3.7 min (15 faces) on 16 vCPUs (Intel Xeon), summing to 4.7 min.", "r²SCAN+rVV10 relaxation in a fixed cell, 8 runs (cell with vacuum): from 10 s (16 atoms, 12 k-points, 4 steps) to 49 s (32 atoms, 8 k-points, 8 steps) on 16 vCPUs (AMD EPYC), summing to 3.8 min.", "r²SCAN+rVV10 single point, 5 runs: from 8 s (8 atoms, 60 k-points) to 22 s (16 atoms, 20 k-points, cell with vacuum) on 4 vCPUs (AMD EPYC), summing to 59 s.", "r²SCAN+rVV10 single point, 10 runs (cell with vacuum): from 10 s (24 atoms, 9 k-points) to 25 s (32 atoms, 10 k-points) on 16 vCPUs (AMD EPYC), summing to 2.7 min.", "r²SCAN+rVV10 single point with band energies, 4 runs (cell with vacuum): from 29 s (24 atoms, 20 k-points, bands at 28 k-points) to 48 s (32 atoms, 10 k-points, bands at 18 k-points) on 16 vCPUs (AMD EPYC), summing to 2.7 min.", "r²SCAN+rVV10 single point with band energies (8 atoms, 36 k-points, bands at 1 k-point): 8 s on 4 vCPUs (AMD EPYC).", "HSE06 single point with band energies (8 atoms, 36 k-points, bands at 1 k-point): 13 s on 16 vCPUs (AMD EPYC).", "HSE06 single point, 4 runs (9 k-points, cell with vacuum): from 17 s (16 atoms) to 67 s (24 atoms) on 16 vCPUs (AMD EPYC), summing to 3.1 min.", "Together these used 4.7 vCPU-hours.", "These runs were for 4 cuts of its faces together."]}}